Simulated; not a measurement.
{"defect": "interstitial H", "place": "2.5 Å into the GaAs from interface 2, the lower cation-terminated (001) face of GaAs under HfO₂", "stack": "HfO₂ on Ga-terminated GaAs(001)", "series": ["interstitial H in a stack of HfO₂ on Ga-terminated GaAs(001), by its depth at interface 2, the lower cation-terminated (001) face of GaAs under HfO₂"], "model": "The clean cell has 215 atoms and is 11.3 × 11.3 Å in the plane. It repeats 15 Å of GaAs and 13 Å of amorphous HfO₂, with no vacuum. The cell is a periodic stack of 15 Å of GaAs(001), at its own r²SCAN lattice in the plane, and 13 Å of amorphous HfO₂, of about 9.5 g/cm³. The channel's two faces have 30 Ga–O and 2 Ga–H bonds. The film has just enough oxygen to close every shell. The learned potentials NEP89 and PET-MAD melted the film and cooled it over about 160 ps, with restraints that kept the faces' chosen bonds, the layers and a small dipole, and kept it from crystallising. It was chosen from several such quenches for a clean gap and a weak field in the channel, in r²SCAN. r²SCAN made and undid 12 defects in it, to let it settle, and relaxed its atoms and its period. A real interface has many local structures, and this is only one model.", "method": "Plane-wave PAW DFT in our DFT code, with waves that fade out about a cutoff of 510 eV and end at 561, the one k-point (¼, ¼, ¼) and 0.01 eV of Gaussian smearing. The meta-GGA r²SCAN and the screened hybrid HSE06 each relaxed all the atoms, at a fixed lattice. The learned potential PET-MAD, which knows no charge, relaxed 74 starts near this site and proposed 32 forms. Rough neutral single points, and then the relaxed states' orbitals, suggested which charges could be stable with the Fermi level between about -0.2 and 1.5 eV on HSE06's scale below. No charge past ±4 was tried, nor past ±2 in a cell that differs from the clean one only by an O atom or an added H. r²SCAN relaxed the likeliest forms, and some that were built by rule, with the charge +1, 0 or −1. In each charge that it held, it also relaxed any new form among the lowest two that another learned potential found from those forms and 32 or more distortions. That search had two rounds, whose starts and forms are counted together, repeats included. The second had more and other distortions, and handed up to twice as many forms to r²SCAN. HSE06 relaxed the lowest of them and further starts, with the charge +1, 0 or −1. Each charge's lowest state was then solved again, in every functional, with a free spin and a search for lower electronic states. A charge counts only if it stays at the defect. Its periodic images are removed by this study's own solution of Komsa and Pasquarello's model, with a Gaussian charge and a fitted dipole between layers of calculated permittivity, lined up at the far atoms. As a check, HSE06 relaxed each state again in a cell of twice the area, without that search. A layer's band edges are calculated apart, in the same functional on a k-mesh, and lined up by the potential at its inner atoms. They are the bulk material's, and lack a thin layer's confinement, though a monolayer's are those of the lone sheet. A crystal's have r²SCAN's shift from spin–orbit coupling, which nothing else has, and a glass's lie in the tails of its bands. No energy has vibrations or temperature.", "known_errors": "Against 10 measured levels of dangling bonds at Si and SiC under SiO₂, HSE06 was 0.58 eV off on average (28% of the gap). That failed our check, as it did no better between like cases than predicting no change. On Si its +1/0 levels were on average 0.31 eV too low (28%), and its 0/−1 levels 0.13 eV too high (12%). On SiC those of a C adatom over a second-layer C, which may not be the measured centre, were 2.01 eV too high (62%). Against 46 measured levels of main-group defects in bulk crystals, placed in the middle of such stacks' channels, HSE06 gave a value for 43, and was 0.13 eV off on average (7% of the gap). That missed our marks, but beat predicting no change between like cases. Against 24 measured levels of transition metals placed likewise, HSE06 was 0.18 eV off on average (13% of the gap). That passed our check. Against 9 measured levels in insulators, which are less surely assigned, HSE06 gave a value for 7, and was 0.54 eV off on average (8% of the insulator's calculated gap), mostly too low. That missed our marks, but beat predicting no change between like cases. Against 36 measured valence offsets at insulators, HSE06 was 0.73 eV off on average (36% of their size), mostly too low. That missed our marks, but beat predicting no change between like cases. HSE06's isotropic hyperfine couplings were a median of 22% from 9 measured ones. That missed our marks, but beat predicting no change between like cases. This stack's HSE06 barrier for holes from GaAs into amorphous HfO₂, as a mean over its interfaces, is 0.19 eV (8%) under the median of 3 laboratories' measurements, which span 0.8 eV. This stack's HSE06 barrier for electrons from the valence edge of GaAs into amorphous HfO₂, as a mean over its interfaces, is 0.06 eV (2%) over one laboratory's measurement. A 4×4 k-mesh moved r²SCAN's formation energies of seven defects by up to 0.03 eV (about 1%) in a stack on Si that is 12 Å wide, and a Si vacancy's by 0.18 eV (about 5%) in one of 11 Å. The search for forms had one round unless the method says two, and it can miss a lower one, above all in a glass. After one round, a harder search put some charge over 0.1 eV lower in r²SCAN in 18 of 70 random defects, by 0.55 eV on average (19% of those formation energies) and up to 1.3. After two, a third round did so in 8 of 50 others, by 0.47 eV on average (23% of those formation energies) and up to 1.0. A state with fewer than two unpaired electrons had our DFT code's light search for lower electronic states, and its standard one lowered none of 180 such states. In 139 defects, VASP's r²SCAN levels on the same structures differed by 0.02 eV on average (0.8% of the first layer's HSE06 gap).", "notes": ["In charge +1 the atoms ended in different forms in HSE06 and r²SCAN, so part of their difference is one of structure.", "In charge −1 it lies 4.6 Å into the GaAs from interface 2, the lower cation-terminated (001) face of GaAs under HfO₂."], "conventions": "Edges, levels and orbitals count from each functional's own valence edge of GaAs, where that layer comes nearest to the defect. A formation energy has the Fermi level there, and exchanges atoms with H₂ molecules. Atoms keep their numbers in the clean stack. The near atoms' places count from the defect's centre, with z across the layers. Each is at its periodic image nearest that, so a bond may cross the cell's edge. An IAO charge is an atom's charge in our DFT code's intrinsic atomic orbitals. A distortion includes any shift of whole layers against each other, which so small a cell can exaggerate.", "band_edges_eV": {"HSE06": {"GaAs": {"valence": 0.0, "conduction": 1.25}, "amorphous HfO₂": {"valence": -2.21, "conduction": 3.34}}, "HISS": {"GaAs": {"valence": 0.0, "conduction": 1.62}, "amorphous HfO₂": {"valence": -2.59, "conduction": 3.77}}, "TASK": {"GaAs": {"valence": 0.0, "conduction": 1.56}, "amorphous HfO₂": {"valence": -1.8, "conduction": 3.51}}, "r²SCAN": {"GaAs": {"valence": 0.0, "conduction": 0.85}, "amorphous HfO₂": {"valence": -1.66, "conduction": 2.78}}, "G₀W₀ from HSE06, in the bulk crystal, on HSE06's scale, with no like correction to the defect's levels": {"known_error": "G₀W₀'s edges aren't shown to be better than the hybrids'. It has no vertex terms or vibrations, its gap of Si is 1.41 eV, or 26% over the 1.12 measured at room temperature, and a start from r²SCAN made seven crystals' gaps 6 to 15% narrower.", "GaAs": {"valence": -0.58, "conduction": 0.91}}}, "lowest held charges as the Fermi level rises through the gap of GaAs": {"HSE06": ["+1", "−1"], "HISS": ["+1", "−1"], "TASK": ["+1", "−1"], "r²SCAN": ["+1", "−1"]}, "charge_transition_levels": [{"charges": "+1/0", "eV": {"HSE06": 1.21, "HISS": 1.33, "TASK": 1.08, "r²SCAN": 0.89}, "against GaAs": {"in the gap": ["HSE06", "HISS", "TASK"], "over the conduction edge": ["r²SCAN"]}, "in_HSE06": {"both_charges_can_be_the_lowest": false, "mass_weighted_distortion_angstrom_root_u": 15.9, "note": "The two charges differ in their bonds, so the distortion and any relaxation energy include that rebonding, which may have a barrier.", "from the edges of GaAs, eV": {"over_valence": 1.21, "under_conduction": 0.04}, "from the edges of amorphous HfO₂, eV": {"over_valence": 3.42, "under_conduction": 2.13}, "at the fixed atoms of charge 0": {"vertical_level_eV": 0.44, "relaxation_energy_eV": 0.77}, "eV in a cell of twice the area": 1.28}}, {"charges": "+1/−1", "eV": {"HSE06": 0.96, "HISS": 1.17, "TASK": 0.87, "r²SCAN": 0.73}, "against GaAs": {"in the gap": ["HSE06", "HISS", "TASK", "r²SCAN"]}, "in_HSE06": {"both_charges_can_be_the_lowest": true, "mass_weighted_distortion_angstrom_root_u": 15.9, "note": "The two charges differ in their bonds, so the distortion and any relaxation energy include that rebonding, which may have a barrier.", "from the edges of GaAs, eV": {"over_valence": 0.96, "under_conduction": 0.29}, "from the edges of amorphous HfO₂, eV": {"over_valence": 3.17, "under_conduction": 2.39}, "eV in a cell of twice the area": 0.97}}, {"charges": "0/−1", "eV": {"HSE06": 0.7, "HISS": 1.01, "TASK": 0.66, "r²SCAN": 0.56}, "against GaAs": {"in the gap": ["HSE06", "HISS", "TASK", "r²SCAN"]}, "in_HSE06": {"both_charges_can_be_the_lowest": false, "mass_weighted_distortion_angstrom_root_u": 10.1, "note": "The two charges differ in their bonds, so the distortion and any relaxation energy include that rebonding, which may have a barrier.", "from the edges of GaAs, eV": {"over_valence": 0.7, "under_conduction": 0.55}, "from the edges of amorphous HfO₂, eV": {"over_valence": 2.91, "under_conduction": 2.64}, "at the fixed atoms of charge 0": {"vertical_level_eV": 1.78, "relaxation_energy_eV": 1.08}, "eV in a cell of twice the area": 0.67}}], "U = E(q+1) + E(q−1) − 2E(q), in eV, by q": {"0": {"HSE06": -0.51, "HISS": -0.32, "TASK": -0.43, "r²SCAN": -0.33}}, "charge_states": [{"charge": "+1", "formation_energy_eV": {"HSE06": 0.42, "HISS": 0.29, "r²SCAN": 0.63}, "in_HSE06": {"net_spin_moment_mu_B": 0, "atoms": [{"atom": "H216", "bonds_angstrom": {"As12": 1.514}, "iao_charge": 0.02}, {"atom": "Ga4", "bonds_angstrom": {"O104": 1.833, "O108": 1.853, "O154": 1.941, "As9": 2.375}, "bond_angles_degrees": [89.6, 91.2, 107.6, 115.1, 119.2, 131.0], "iao_charge": 0.8, "iao_charge_in_the_clean_stack": 0.61}, {"atom": "As12", "bonds_angstrom": {"H216": 1.514, "Ga7": 2.45, "Ga20": 2.458, "Ga23": 2.477}, "bond_angles_degrees": [80.5, 82.3, 82.7, 115.7, 119.1, 119.2], "iao_charge": -0.04, "iao_charge_in_the_clean_stack": -0.14}], "new_bonds_angstrom": {"Ga4–O154": 1.94, "As12–H216": 1.51}, "broken_bonds_angstrom": {"Ga4–As12": 4.25}, "largest_move_of_a_host_atom_angstrom": {"within 5 Å": 0.59, "beyond": 1.21}, "included_correction_for_periodic_images_eV": -0.02, "near_atoms_angstrom": {"As15": [0.68, -0.56, -0.77], "Ga21": [-0.72, 0.83, 0.79], "H216": [-1.06, -2.2, 0.57], "Ga24": [2.08, -1.82, 0.88], "Ga6": [1.77, 1.32, -2.06], "Ga7": [-0.94, -2.01, -2.14], "As10": [-2.16, 2.27, -0.66], "As28": [-2.18, -0.46, 2.35], "As29": [0.63, 2.24, 2.33], "O102": [-1.63, -0.43, -2.91], "As12": [-2.0, -3.1, -0.21], "Ga2": [-3.13, 0.52, -2.12], "O103": [0.6, 2.58, -2.84], "As14": [3.36, 2.3, -0.5], "As31": [0.71, -3.32, 2.34], "Ga5": [-0.6, 3.67, -1.87], "As32": [3.53, -0.47, 2.31], "Ga20": [-3.71, -1.87, 1.07], "Ga23": [-0.75, -4.82, 1.05], "O104": [-4.76, -3.27, -2.51], "As9": [-5.21, 5.08, -0.47], "O108": [-3.68, 5.33, -3.53], "Ga4": [-4.95, -5.1, -2.53], "O154": [5.24, -5.0, -4.09]}}, "change of HSE06's formation energy in a cell of twice the area, eV": -0.05, "higher_forms_without_the_electronic_search": {"HSE06": [{"eV_higher": 0.04, "net_spin_moment_mu_B": 0, "new_bonds_angstrom": {"As15–H216": 1.55}, "broken_bonds_angstrom": {"As15–Ga21": 3.48}}], "r²SCAN": [{"eV_higher": 0.03, "net_spin_moment_mu_B": 0, "new_bonds_angstrom": {"Ga4–O154": 1.94, "As12–H216": 1.51, "Hf189–O204": 2.5}, "broken_bonds_angstrom": {"Ga4–As12": 4.18}}, {"eV_higher": 0.26, "net_spin_moment_mu_B": 0, "new_bonds_angstrom": {"Ga24–H216": 1.91, "As31–H216": 1.55}, "broken_bonds_angstrom": {"Ga24–As31": 3.45}}, {"eV_higher": 0.31, "net_spin_moment_mu_B": 0, "new_bonds_angstrom": {"Ga21–H216": 1.86, "As28–H216": 1.55}, "broken_bonds_angstrom": {"Ga21–As28": 3.41}}, {"eV_higher": 0.38, "net_spin_moment_mu_B": 0, "new_bonds_angstrom": {"Ga20–H216": 1.82, "As28–H216": 1.54}, "broken_bonds_angstrom": {"Ga20–As28": 3.34}}, {"eV_higher": 0.74, "net_spin_moment_mu_B": 0, "new_bonds_angstrom": {"As31–H216": 1.51}, "broken_bonds_angstrom": {"As31–Ga40": 3.3}}, {"eV_higher": 0.8, "net_spin_moment_mu_B": 0, "new_bonds_angstrom": {"As28–H216": 1.51}, "broken_bonds_angstrom": {"As28–Ga34": 3.15}}]}}, {"charge": "0", "formation_energy_eV": {"HSE06": 1.63, "HISS": 1.62, "r²SCAN": 1.52}, "in_HSE06": {"net_spin_moment_mu_B": 1, "atoms": [{"atom": "H216", "bonds_angstrom": {"Ga21": 1.665, "As15": 1.835}, "bond_angles_degrees": [174.1], "iao_charge": -0.09}, {"atom": "As15", "bonds_angstrom": {"H216": 1.835, "Ga24": 2.47, "Ga7": 2.537, "Ga6": 2.555}, "bond_angles_degrees": [87.0, 87.0, 88.9, 117.7, 119.7, 122.1], "iao_charge": -0.06, "iao_charge_in_the_clean_stack": -0.12}, {"atom": "Ga21", "bonds_angstrom": {"H216": 1.665, "As29": 2.45, "As28": 2.454, "As10": 2.46}, "bond_angles_degrees": [102.1, 104.7, 108.9, 110.8, 114.2, 115.1], "iao_charge": 0.07, "iao_charge_in_the_clean_stack": 0.08}], "new_bonds_angstrom": {"As15–H216": 1.84, "Ga21–H216": 1.66}, "broken_bonds_angstrom": {"As15–Ga21": 3.5}, "largest_move_of_a_host_atom_angstrom": {"within 5 Å": 0.66, "beyond": 0.09}, "hirshfeld_spins": {"As15": 0.43, "Ga21": 0.16}, "hyperfine_couplings_MHz": [{"atom": "Ga21", "isotope": "Ga-69", "isotropic": 977.9, "principal_values": [922.7, 923.5, 1087.5]}, {"atom": "As15", "isotope": "As-75", "isotropic": 80.5, "principal_values": [-82.8, -80.1, 404.4]}, {"atom": "As28", "isotope": "As-75", "isotropic": 58.0, "principal_values": [47.9, 50.2, 75.9]}, {"atom": "Ga24", "isotope": "Ga-69", "isotropic": 63.4, "principal_values": [58.5, 60.9, 70.7]}], "localised_orbitals": [{"eV": 0.55, "spin": "up", "filling": 1.0, "share_on_the_near_atoms": 0.76, "largest_shares": {"As15": 0.32, "H216": 0.15, "Ga21": 0.1}}, {"eV": 1.75, "spin": "down", "filling": 0.0, "share_on_the_near_atoms": 0.67, "largest_shares": {"As15": 0.27, "H216": 0.12, "Ga21": 0.1}}], "included_correction_for_periodic_images_eV": 0.0, "near_atoms_angstrom": {"H216": [0.0, 0.0, 0.0], "Ga21": [-0.89, 0.99, 1.0], "As15": [1.1, -0.94, -1.13], "Ga24": [2.14, -1.91, 0.89], "Ga6": [1.83, 1.31, -2.09], "Ga7": [-0.95, -2.1, -2.07], "As10": [-2.21, 2.3, -0.62], "O102": [-1.6, -0.47, -2.81], "As28": [-2.23, -0.55, 2.37], "As29": [0.63, 2.3, 2.39], "Ga2": [-3.11, 0.47, -2.06], "O103": [0.59, 2.53, -2.79], "As31": [0.64, -3.31, 2.3], "Ga5": [-0.58, 3.65, -1.84], "As14": [3.41, 2.34, -0.53], "As12": [-2.29, -3.47, -0.53], "As32": [3.52, -0.47, 2.3]}}, "change of HSE06's formation energy in a cell of twice the area, eV": 0.02, "higher_forms_without_the_electronic_search": {"r²SCAN": [{"eV_higher": 0.37, "net_spin_moment_mu_B": 1, "new_bonds_angstrom": {"Ga21–H216": 1.66, "As28–H216": 1.75}, "broken_bonds_angstrom": {"Ga21–As28": 3.4}}, {"eV_higher": 0.44, "net_spin_moment_mu_B": 1, "new_bonds_angstrom": {"As31–H216": 1.59}, "broken_bonds_angstrom": {"As31–Ga40": 2.85}}, {"eV_higher": 0.48, "net_spin_moment_mu_B": 1, "new_bonds_angstrom": {"As28–H216": 1.6}}, {"eV_higher": 0.51, "net_spin_moment_mu_B": 1, "new_bonds_angstrom": {"Ga24–H216": 1.74}}]}}, {"charge": "−1", "formation_energy_eV": {"HSE06": 2.33, "HISS": 2.63, "r²SCAN": 2.08}, "in_HSE06": {"net_spin_moment_mu_B": 0, "atoms": [{"atom": "H216", "bonds_angstrom": {"Ga24": 1.664}, "iao_charge": -0.19}], "new_bonds_angstrom": {"Ga24–H216": 1.66}, "largest_move_of_a_host_atom_angstrom": {"within 5 Å": 0.59, "beyond": 0.11}, "included_correction_for_periodic_images_eV": 0.07, "near_atoms_angstrom": {"As15": [0.67, -0.58, -0.86], "Ga21": [-0.65, 0.75, 0.8], "H216": [0.68, -0.55, 2.09], "Ga24": [1.72, -1.51, 1.21], "Ga6": [1.78, 1.34, -2.08], "Ga7": [-1.01, -2.05, -2.06], "As10": [-2.14, 2.25, -0.61], "As28": [-2.15, -0.58, 2.28], "As29": [0.66, 2.24, 2.31], "O102": [-1.67, -0.46, -2.89], "Ga2": [-3.15, 0.51, -2.07], "O103": [0.6, 2.59, -2.84], "Ga5": [-0.6, 3.66, -1.85], "As14": [3.42, 2.33, -0.55], "As31": [0.64, -3.44, 2.32], "As12": [-2.3, -3.49, -0.54], "As32": [3.62, -0.48, 2.32]}}, "change of HSE06's formation energy in a cell of twice the area, eV": -0.01, "higher_forms_without_the_electronic_search": {"HSE06": [{"eV_higher": 0.14, "net_spin_moment_mu_B": 0, "new_bonds_angstrom": {"Ga21–H216": 1.54}, "broken_bonds_angstrom": {"As15–Ga21": 4.03}}], "r²SCAN": [{"eV_higher": 0.1, "net_spin_moment_mu_B": 0, "new_bonds_angstrom": {"Ga21–H216": 1.54, "Hf189–O204": 2.49}, "broken_bonds_angstrom": {"As15–Ga21": 4.02}}, {"eV_higher": 0.74, "net_spin_moment_mu_B": 0, "new_bonds_angstrom": {"As31–H216": 1.64}}, {"eV_higher": 0.77, "net_spin_moment_mu_B": 0, "new_bonds_angstrom": {"As28–H216": 1.66}}, {"eV_higher": 1.25, "net_spin_moment_mu_B": 0, "new_bonds_angstrom": {"Ga39–H216": 1.54}, "broken_bonds_angstrom": {"As28–Ga39": 3.75}}]}}], "agreement_of_the_functionals": {"formation_energies_of_one_sign": "3 of 3"}, "run_times": ["r²SCAN relaxation in our DFT code (215 atoms): 188 s on 16 vCPUs (AMD EPYC).", "search of the defect's forms with the learned potential PET-MAD, 2 runs (216 atoms): 205 to 226 s each on 16 vCPUs (AMD EPYC, Intel Xeon).", "r²SCAN single point with a search for lower states in our DFT code (215 atoms): 187 s on 32 vCPUs (AMD EPYC).", "r²SCAN rough single points on the proposed forms in our DFT code, 8 runs (216 atoms): 214 to 346 s each on 16 vCPUs (AMD EPYC 9755, Intel Xeon 6975P-C).", "r²SCAN relaxation in our DFT code, 27 runs (215 to 216 atoms): 13 to 27 s each on one H100.", "relaxations with a learned potential, and not DFT, 6 runs (216 atoms): 5 to 22 s each on one shared H100.", "r²SCAN single point with a search for lower states in our DFT code, 3 runs (216 atoms): 18 to 19 s each on one H100.", "HSE06 relaxation in our DFT code (215 atoms): 30 s on one H200.", "HSE06 single point with a search for lower states in our DFT code (215 atoms): 75 s on one H200.", "HSE06 relaxation in our DFT code, 9 runs (216 to 431 atoms): 23 to 124 s each on one H100.", "HSE06 single point with a search for lower states in our DFT code, 5 runs (216 atoms): 62 to 71 s each on one H100.", "HISS single point with a search for lower states in our DFT code, 3 runs (216 atoms): 73 to 89 s each on one H100.", "HISS single point with a search for lower states in our DFT code (215 atoms): 84 s on one H200.", "TASK single point with a search for lower states in our DFT code, 3 runs (216 atoms): 19 to 20 s each on one H100.", "TASK single point with a search for lower states in our DFT code (215 atoms): 180 s on 32 vCPUs (AMD EPYC)."]}